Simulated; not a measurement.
{"formula": "CoF3", "space_group": "C2/c", "property": "surface energy and band edges", "of": {"face": "(1 1 -1)", "termination": "F, with 2 F at 1.43 Å beneath it as cut"}, "method": {"name": "r²SCAN+U (U = 2.3 eV on Co) on a slab", "program": "dft"}, "notes": ["Those differ slightly, which adds to the error of any difference between the runs, and can by itself fail a check.", "The cut shares one plane's atoms unevenly between the two sides, and a face that ends in a whole plane can have very different values.", "The cut breaks 7.6 Co–F (1.86 Å) bonds per nm², for the two new faces together.", "In the slab, the orbitals that have a U started from the crystal's own filling. The free atoms were slightly shaken. The outer ions' other fillings weren't searched, and one may lie lower.", "The slab is bare and stoichiometric. A learned potential (PET-OMat) chose its cut and starting positions, from which r²SCAN+U relaxed it.", "The remaining notes are on the crystal's structure and ground state.", "In our tests on five chlorides and bromides, the gap in r²SCAN with a U was up to 1.5 eV too narrow. We have tested no fluoride, whose gap may be several eV too narrow.", "r²SCAN+U can choose the wrong magnetic order, or give one to a crystal that really has none.", "With a U, an order of the d orbitals can distort a crystal far more than it really does."], "caution": "Some of these results are doubtful; see the notes after them.", "structure": {"cell": {"a": 8.54, "b": 5.04, "c": 5.253, "beta": 121.89}, "sites": [["Co", "4c", 0.25, 0.25, 0], ["F", "4e", 0, 0.6311, 0.25], ["F", "8f", 0.1917, 0.0623, 0.243]], "relaxed_in": "r²SCAN+U (U = 2.3 eV on Co)", "starting_structure": "a measured one from the Crystallography Open Database", "slab": {"atoms": 24, "thickness_A": 10.9, "surface_cell": {"a": 4.96, "b": 5.34, "gamma": 89.9}}}, "values": {"surface_energy_J_per_m2": null, "ionisation_energy_eV": null, "electron_affinity_eV": null}, "ground_state": {"method": "r²SCAN+U", "program": "dft", "energy_above_hull_meV_per_atom": 0, "magnetic_order": "antiferromagnetic"}, "notes_on_the_results": {"notes": ["The slab, or the cell that it's set against, may not have kept the crystal's state of spins and orbitals. So its figures are unreliable, and none is given as a value.", "The remaining notes are on the crystal's structure and ground state.", "The crystal's relaxation began in space group R-3c with 8 atoms in the primitive cell, and didn't keep that symmetry."], "on_the_method": {"known_error": "None applies, since it gives no value."}}, "run_times": {"this_property": ["The learned potential PET-OMat, first guess at the structure, which DFT may not use (8 atoms): 11 s on 4 vCPUs (AMD EPYC).", "The learned potential PET-OMat, screening and relaxations of candidate slabs, 3 runs (at most 96 atoms): from 70 s (1 face) to 6.0 min (13 faces) on 16 vCPUs (Intel Xeon), summing to 8.8 min.", "r²SCAN+U relaxation in a fixed cell, 7 runs (spin-polarised): from 14 s (8 atoms, 120 k-points, 6 steps) to 7.3 min (40 atoms, 9 k-points, cell with vacuum, 14 steps) on 16 vCPUs (AMD EPYC), summing to 18 min.", "r²SCAN+U single point, 2 runs (8 atoms, spin-polarised): 12 s (120 k-points) and 14 s (140 k-points) on 4 vCPUs (AMD EPYC).", "r²SCAN+U single point, 7 runs (spin-polarised): from 12 s (16 atoms, 72 k-points) to 1.8 min (64 atoms, 12 k-points, cell with vacuum) on 16 vCPUs (AMD EPYC), summing to 5.5 min.", "r²SCAN+U single point with band energies (64 atoms, 12 k-points, bands at 29 k-points, spin-polarised, cell with vacuum): 3.4 min on 16 vCPUs (AMD EPYC).", "r²SCAN+U single point with band energies (8 atoms, 80 k-points, bands at 1 k-point, spin-polarised): 15 s on 4 vCPUs (AMD EPYC).", "HSE06 single point with band energies (8 atoms, 80 k-points, bands at 6 k-points, spin-polarised): 34 s on 16 vCPUs (AMD EPYC).", "HSE06 single point, with its SCF unconverged (40 atoms, 6 k-points, spin-polarised, cell with vacuum): 4.9 min on 16 vCPUs (AMD EPYC).", "HSE06 single point (40 atoms, 6 k-points, spin-polarised, cell with vacuum): 44 min on 16 vCPUs (AMD EPYC).", "r²SCAN+U relaxation in a fixed cell, with its SCF unconverged (24 atoms, 12 k-points, spin-polarised, cell with vacuum): 3.3 min on 16 vCPUs (AMD EPYC).", "r²SCAN+U relaxation in a fixed cell (24 atoms, 12 k-points, spin-polarised, cell with vacuum, 11 steps): 27 min on 16 vCPUs (AMD EPYC).", "Together these used 31 vCPU-hours.", "These runs were for 4 cuts of its faces together."]}}